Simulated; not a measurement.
{"formula": "Sr2Pt3ZnSb4", "space_group": "P-4m2", "property": "band gap", "method": {"name": "HSE06, without phonons or spin–orbit coupling, but for the values that name the coupling", "program": "dft", "known_error": "In our tests HSE06 closed several narrow gaps, of up to 0.3 eV, and an optical one of 0.75 eV. A zero can also be false where the real crystal has a lower symmetry."}, "values": {"band_gap_eV": 0.0, "band_gap_with_spin_orbit_eV": 0.0}, "structure": {"cell": {"a": 4.669, "c": 10.835}, "sites": [["Sr", "2g", 0, 0.5, 0.2458], ["Pt", "1a", 0, 0, 0], ["Pt", "2g", 0, 0.5, 0.6236], ["Zn", "1b", 0.5, 0.5, 0], ["Sb", "1c", 0.5, 0.5, 0.5], ["Sb", "1d", 0, 0, 0.5], ["Sb", "2g", 0, 0.5, 0.8671]], "relaxed_in": "r²SCAN", "starting_structure": "a calculated one from the Alexandria database"}, "ground_state": {"method": "r²SCAN", "program": "dft", "energy_above_hull_meV_per_atom": 68, "band_gap_eV": 0.0, "band_gap_with_spin_orbit_eV": 0.0, "magnetic_order": "none"}, "notes_on_the_results": {"notes": ["When HSE06 is made self-consistent with spin–orbit coupling, there is still no gap."]}, "run_times": {"this_property": ["HSE06 single point with band energies (10 atoms, 64 k-points, bands at 5 k-points): 40 s on 16 vCPUs (AMD EPYC).", "r²SCAN+SOC single point with band energies (10 atoms, 147 k-points, with a search for the band edges over many further k-points): 17 s on 16 vCPUs (AMD EPYC).", "HSE06+SOC single point with band energies (10 atoms, 64 k-points, bands at 2 k-points): 3.3 min on 32 vCPUs (Intel Xeon).", "Together these used 2.0 vCPU-hours."]}}